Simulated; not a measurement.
{"formula": "YZn4", "space_group": "I4/mmm", "property": "relaxed structure and formation energy", "method": {"name": "r²SCAN", "program": "dft", "known_error": "On alloys and other crystals with few anions or none in our tests, it missed measured formation enthalpies by 0.05 eV per atom and volumes by 1.5% on average. Its competing phases and elements may have used any of our builds. Put on one zero, their energies agreed within 0.13 meV per atom in nine of ten, but about one magnetic run in fifty ended in another state."}, "notes": ["The hull is built from a list of measured and predicted phases of these elements, in the same method. Most of those were relaxed by a learned potential and then loosely by DFT, which in a few left the potential's cell as it was.", "In our tests the cohesive energies of 22 transition metals missed by 0.4 eV per atom on average, and a compound carries its elements' errors in proportion.", "The states at the Fermi level are averaged over about 0.1 eV.", "A label such as Zn1 counts that element's sites, in the structure's order.", "The formation energy is relative to hcp Y (ferromagnetic in r²SCAN, unlike the real metal; the moments lower that metal by about 40 meV per Y atom) and hcp Zn.", "Our list of phases has no other structure of this formula, so none was compared."], "structure": {"cell": {"a": 4.132, "c": 10.347}, "sites": [["Y", "2a", 0, 0, 0], ["Zn", "4d", 0, 0.5, 0.25], ["Zn", "4e", 0, 0, 0.3843]], "relaxed_in": "r²SCAN", "before_relaxation": {"source": "a calculated one from the Alexandria database", "space_group": "I4/mmm", "cell": {"a": 4.098, "c": 10.867}, "sites": [["Y", "2a", 0, 0, 0], ["Zn", "4d", 0, 0.5, 0.25], ["Zn", "4e", 0, 0, 0.3879]]}}, "values": {"formation_energy_eV_per_atom": -0.36, "energy_above_hull_meV_per_atom": 10, "cohesive_energy_eV_per_atom": 2.36, "band_gap_eV": 0.0, "states_at_fermi_level_per_eV_per_atom": 0.47, "unenhanced_sommerfeld_coefficient_mJ_per_K2_per_mol_of_atoms": 1.11, "density_g_per_cm3": 6.59, "volume_Å3_per_atom": 17.67, "magnetic_order": "none", "dimensions_of_bonding": 3, "is_polar": false, "nearest_neighbours_Å": {"Zn–Zn": 2.39, "Y–Zn": 3.16}, "neighbours": {"Y": "16 Zn (8 at 3.16 and 8 at 3.31 Å)", "Zn1": "8 Zn (4 at 2.49 and 4 at 2.92 Å) and 4 Y at 3.31 Å [distorted cuboctahedron]", "Zn2": "5 Zn (1 at 2.39 and 4 at 2.49 Å) and 4 Y at 3.16 Å"}, "lowest_mixture_of_other_formulas": [{"formula": "Y3Zn11", "space_group": "Immm", "share_of_atoms": 0.7, "formation_energy_eV_per_atom": -0.381, "structure_is_from": "the Materials Project"}, {"formula": "YZn5", "space_group": "P6/mmm", "share_of_atoms": 0.3, "formation_energy_eV_per_atom": -0.345, "structure_is_from": "the Materials Project"}], "energy_above_that_mixture_meV_per_atom": 10}, "notes_on_the_results": {"notes": ["DFT reaches this structure both by itself and after a learned potential has taken the relaxation's first steps. No distortion of lower symmetry was looked for, except any that an order of spins or orbitals brings, so the crystal may be unstable against one.", "The relaxed crystal is itself among the listed phases, one built by analogy with a form of LaZn₄.", "No lower state came from starting with parallel or opposed spins."]}, "run_times": {"relaxation_and_ground_state": ["The learned potential PET-MAD, first guess at the structure, which DFT may not use (5 atoms): 13 s on 4 vCPUs (AMD EPYC).", "r²SCAN single point, 11 runs: from 5 s (5 atoms, 392 k-points, light settings) to 11 s (10 atoms, 200 k-points, spin-polarised, light settings) on 4 vCPUs (AMD EPYC), summing to 84 s.", "r²SCAN single point (10 atoms, 288 k-points, spin-polarised, light settings): 9 s on 16 vCPUs (AMD EPYC).", "r²SCAN relaxation, 3 runs (5 atoms): from 8 s (147 k-points, 7 steps) to 14 s (512 k-points, 7 steps) on 4 vCPUs (AMD EPYC), summing to 35 s.", "r²SCAN single point with band energies (5 atoms, 512 k-points, bands at 210 k-points): 10 s on 4 vCPUs (AMD EPYC).", "Together these used 12 vCPU-minutes."]}}